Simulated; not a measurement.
{"formula": "Na2TcH9", "space_group": "P-62m", "property": "relaxed structure and formation energy", "method": {"name": "r²SCAN", "program": "dft", "known_error": "On compounds other than oxides and halides in our tests, it missed measured formation enthalpies by 0.06 eV per atom and volumes by 1.6% on average. Its competing phases and elements may have used any of our builds. Put on one zero, their energies agreed within 0.13 meV per atom in nine of ten, but about one magnetic run in fifty ended in another state."}, "notes": ["A learned potential took the relaxation's first steps, and DFT finished it. No distortion of lower symmetry was looked for, except any that an order of spins or orbitals brings, so the crystal may be unstable against one.", "The hull is built from a list of measured and predicted phases of these elements, in the same method. Most of those were relaxed by a learned potential and then loosely by DFT, which in a few left the potential's cell as it was.", "In our tests the cohesive energies of 22 transition metals missed by 0.4 eV per atom on average, and a compound carries its elements' errors in proportion.", "The density takes Tc's mass number as 98.", "The formation energy leaves out zero-point energy, which matters with so much hydrogen.", "A label such as Na1 counts that element's sites, in the structure's order.", "The formation energy is relative to bcc Na, hcp Tc and H₂ molecules.", "Our list of phases has no other structure of this formula, so none was compared.", "Technetium has no stable isotope, so this crystal is radioactive.", "The gap in r²SCAN is typically 20 to 30% too narrow, by our tests."], "structure": {"cell": {"a": 8.637, "c": 5.068}, "sites": [["Na", "3f", 0.3992, 0, 0], ["Na", "3g", 0.7341, 0, 0.5], ["Tc", "1a", 0, 0, 0], ["Tc", "2d", "1/3", "2/3", 0.5], ["H", "3f", 0.8092, 0, 0], ["H", "6i", 0.1386, 0, 0.2319], ["H", "6k", 0.1394, 0.4805, 0.5], ["H", "12l", 0.2007, 0.673, 0.2626]], "relaxed_in": "r²SCAN", "before_relaxation": {"source": "a guess, made by putting other elements into another crystal's structure, and relaxing or resizing it with learned potentials", "space_group": "P-62m", "cell": {"a": 8.562, "c": 5.182}, "sites": [["Na", "3f", 0.4083, 0, 0], ["Na", "3g", 0.7424, 0, 0.5], ["Tc", "1a", 0, 0, 0], ["Tc", "2d", "1/3", "2/3", 0.5], ["H", "3f", 0.8086, 0, 0], ["H", "6i", 0.1411, 0, 0.2225], ["H", "6k", 0.1319, 0.4878, 0.5], ["H", "12l", 0.2038, 0.6832, 0.2702]]}}, "values": {"formation_energy_eV_per_atom": -0.23, "energy_above_hull_meV_per_atom": 0, "cohesive_energy_eV_per_atom": 2.68, "band_gap_eV": 4.9, "gap_is_direct": true, "least_direct_gap_eV": 4.9, "density_g_per_cm3": 2.33, "volume_Å3_per_atom": 9.09, "magnetic_order": "none", "dimensions_of_bonding": 3, "is_polar": false, "nearest_neighbours_Å": {"Tc–H": 1.64, "Na–H": 2.38}, "neighbours": {"Na1": "14 H at 2.50 to 2.80 Å", "Na2": "12 H at 2.38 to 2.62 Å [distorted NaH₁₂ cuboctahedron]", "Tc1 and Tc2": "9 H at 1.64 to 1.68 Å [TcH₉ tricapped trigonal prism]", "H1": "1 Tc at 1.65 Å and 2 Na at 2.62 Å", "H2 and H4": "1 Tc at 1.68 Å and 3 Na at 2.38 to 2.80 Å", "H3": "1 Tc at 1.64 Å and 3 Na (1 at 2.58 and 2 at 2.74 Å)"}, "shortest_distances_of_other_pairs_Å": {"Na–Tc": 3.21, "Na–Na": 3.85}, "lowest_mixture_of_other_formulas": [{"formula": "Na3TcH8", "space_group": "I-42m", "share_of_atoms": 0.667, "formation_energy_eV_per_atom": -0.283, "structure_is_from": "Alexandria"}, {"formula": "H2", "share_of_atoms": 0.285}, {"formula": "Tc4H3", "space_group": "P2/m", "share_of_atoms": 0.049, "formation_energy_eV_per_atom": -0.088, "structure_is_from": "our own calculations"}], "energy_above_that_mixture_meV_per_atom": -36}, "notes_on_the_results": {"notes": ["Through its 14 H, Na1 shares faces with 4 Na and 4 Tc, and edges with 8 Na and 1 Tc. Through its 12 H, Na2 shares faces with 4 Na and 4 Tc, edges with 4 Na, and corners with 2 Na. Through its 9 H, Tc1 shares faces with 6 Na, and edges with 3 Na. Through its 9 H, Tc2 shares faces with 9 Na.", "The relaxed crystal is itself among the listed phases, one built by analogy with a form of K₂TcH₉.", "No moments survive from a start with parallel spins.", "The band gap is direct, at H."]}, "run_times": {"relaxation_and_ground_state": ["The learned potential PET-MAD, first guess at the structure, which DFT may not use (36 atoms): 13 s on 4 vCPUs (AMD EPYC).", "r²SCAN single point (36 atoms, 45 k-points, spin-polarised): 32 s on 4 vCPUs (Intel Xeon).", "r²SCAN single point (36 atoms, 200 k-points): 14 s on 16 vCPUs (Intel Xeon).", "r²SCAN relaxation (36 atoms, 45 k-points, 6 steps): 11 s on 16 vCPUs (Intel Xeon).", "r²SCAN single point with band energies, 2 runs (36 atoms, 45 k-points): 12 s (bands at 14 k-points) and 14 s (bands at 45 k-points) on 16 vCPUs (Intel Xeon).", "r²SCAN single point with band energies (36 atoms, 45 k-points, bands at 11 k-points): 26 s on 4 vCPUs (Intel Xeon).", "Together these used 18 vCPU-minutes."]}}